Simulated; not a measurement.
{"formula": "Nb2Se3", "space_group": "C2/m", "property": "relaxed structure and formation energy", "method": {"name": "r²SCAN+rVV10", "program": "dft", "known_error": "On layered crystals in our tests, it missed measured formation enthalpies by 0.08 eV per atom and volumes by 1.9% on average. Its competing phases and elements may have used any of our builds. Put on one zero, their energies agreed within 0.13 meV per atom in nine of ten, but about one magnetic run in fifty ended in another state."}, "notes": ["A learned potential took the relaxation's first steps, and DFT finished it. No distortion of lower symmetry was looked for, except any that an order of spins or orbitals brings, so the crystal may be unstable against one.", "The hull is built from a list of measured and predicted phases of these elements, in the same method. Most of those were relaxed by a learned potential and then loosely by DFT, which in a few left the potential's cell as it was.", "In our tests the cohesive energies of 22 transition metals missed by 0.4 eV per atom on average, and a compound carries its elements' errors in proportion.", "The states at the Fermi level are averaged over about 0.1 eV.", "A label such as Nb1 counts that element's sites, in the structure's order.", "The formation energy is relative to bcc Nb and trigonal Se."], "structure": {"cell": {"a": 13.403, "b": 3.352, "c": 11.928, "beta": 123.01}, "sites": [["Nb", "4i", 0.0864, 0, 0.1396], ["Nb", "4i", 0.2507, 0, 0.6058], ["Se", "4i", 0.0828, 0, 0.3527], ["Se", "4i", 0.3183, 0, 0.2869], ["Se", "4i", 0.3967, 0, 0.0273]], "relaxed_in": "r²SCAN+rVV10", "before_relaxation": {"source": "a calculated one from the Alexandria database", "space_group": "C2/m", "cell": {"a": 14.045, "b": 3.362, "c": 12.183, "beta": 124.07}, "sites": [["Nb", "4i", 0.0858, 0, 0.1397], ["Nb", "4i", 0.2532, 0, 0.6056], ["Se", "4i", 0.0854, 0, 0.3522], ["Se", "4i", 0.3113, 0, 0.2864], ["Se", "4i", 0.4013, 0, 0.0269]]}}, "values": {"formation_energy_eV_per_atom": -0.955, "energy_above_hull_meV_per_atom": 91, "cohesive_energy_eV_per_atom": 5.28, "band_gap_eV": 0.0, "states_at_fermi_level_per_eV_per_atom": 0.16, "unenhanced_sommerfeld_coefficient_mJ_per_K2_per_mol_of_atoms": 0.37, "density_g_per_cm3": 6.25, "volume_Å3_per_atom": 22.47, "magnetic_order": "none", "dimensions_of_bonding": 2, "is_polar": false, "nearest_neighbours_Å": {"Nb–Se": 2.57}, "neighbours": {"Nb1": "6 Se at 2.57 to 2.71 Å and 5 Nb (1 at 2.84, 2 at 3.09 and 2 at 3.35 Å) [NbSe₆ trigonal prism]", "Nb2": "5 Se (2 at 2.57, 1 at 2.60 and 2 at 2.61 Å) and 6 Nb (2 at 3.02, 2 at 3.09 and 2 at 3.35 Å) [NbSe₅ square pyramid]", "Se1": "4 Nb (1 at 2.57, 1 at 2.60 and 2 at 2.61 Å)", "Se2": "3 Nb (2 at 2.57 and 1 at 2.61 Å)", "Se3": "4 Nb (2 at 2.70 and 2 at 2.71 Å)"}, "lowest_mixture_of_other_formulas": [{"formula": "Nb5Se8", "space_group": "P6_3/mmc", "share_of_atoms": 0.65, "formation_energy_eV_per_atom": -1.054, "structure_is_by_analogy": true}, {"formula": "Nb3Se4", "space_group": "P6_3/m", "share_of_atoms": 0.35, "formation_energy_eV_per_atom": -1.03, "structure_is_from": "the Materials Project"}], "energy_above_that_mixture_meV_per_atom": 91}, "measured": ["Measured on Nb2Se3 (P21/m): Sommerfeld coefficient 1.99 mJ/(K² mol of atoms) (by relaxation calorimetry, on a flux-grown single crystal).", "Measured on Nb2Se3 (P21/m): band gap 0 eV (a metal, no gap).", "Measured on Nb2Se3 (Mo2S3 type, P21/m): density 7.012 g/cm³ (X-ray density, X-ray diffraction).", "Measured on Nb2Se3 (P21/m): volume 20.02 Å³/atom (diffraction)."], "notes_on_the_results": {"notes": ["Through its 6 Se, Nb1 shares a face with 1 Nb, edges with 6 Nb, and a corner with 1 Nb (Nb–Se–Nb 133°). Through its 5 Se, Nb2 shares edges with 6 Nb, and a corner with 1 Nb (Nb–Se–Nb 133°).", "The strongest bonds, judged by their lengths, form layers, and the shortest contact between those is Se–Se at 3.60 Å.", "Another structure of this formula, a measured one (COD 2107255) in space group P2_1/m, lies 62 meV per atom below the crystal. That structure has a formation energy of −1.016 eV per atom and 20.3 Å³ per atom, and is listed with 10 atoms in its primitive cell. On its own mesh of k-points, that structure's gap is zero in r²SCAN+rVV10.", "No lower state came from starting with parallel spins.", "It has no gap, as the valence and conduction bands overlap, by at least 0.29 eV."]}, "run_times": {"relaxation_and_ground_state": ["The learned potential PET-MAD, first guess at the structure, which DFT may not use (10 atoms): 16 s on 4 vCPUs (AMD EPYC).", "r²SCAN+rVV10 single point (10 atoms, 48 k-points, spin-polarised): 18 s on 4 vCPUs (AMD EPYC).", "r²SCAN+rVV10 single point, 3 runs (10 atoms, 225 k-points, light settings): from 7 s to 10 s (spin-polarised) on 16 vCPUs (AMD EPYC), summing to 27 s.", "r²SCAN+rVV10 relaxation, 3 runs (10 atoms): from 12 s (225 k-points, 6 steps) to 25 s (225 k-points, 9 steps) on 16 vCPUs (AMD EPYC), summing to 53 s.", "r²SCAN+rVV10 single point with band energies, 3 runs (10 atoms, 225 k-points): from 7 s (bands at 25 k-points) to 15 s (bands at 296 k-points) on 16 vCPUs (AMD EPYC), summing to 30 s.", "Together these used 32 vCPU-minutes."]}}